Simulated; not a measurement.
{"formula": "Ti5Se4", "space_group": "I4/m", "property": "shifts of the vibrations at Γ with pressure", "method": {"name": "harmonic modes at Γ, from force constants by displacements in r²SCAN, in cells with 2% less and more volume, with the shape and atoms relaxed, in the same magnetic order", "program": "The DFT code, with our own scripts for the modes and their slopes", "known_error": "In our only test on a metal, Sb, the slope was nearly twice the measured one, while in 14 insulators without moments, half of 62 measured slopes, all under 10 cm⁻¹ per GPa, were met within 0.4."}, "notes": ["A Grüneisen parameter is −d ln ν/d ln V, and a slope is that times the frequency over the bulk modulus, both at zero pressure and 0 K.", "In our tests, two codes' Grüneisen parameters differed by up to 0.15 for lines above 170 cm⁻¹, and mostly by up to 0.4 for those from 90 to 150, and none under 90 was compared. For a line near 90 cm⁻¹ that pressure softens fast, they were −5.9 and −4.4.", "The magnetic order lowers the symmetry, and so splits some lines. Their means are given.", "The k-points can move a metal's low modes far: in our tests a denser mesh raised one by half in one metal, and made a large imaginary one real in another."], "caution": "Some of these results are doubtful; see the notes after them.", "structure": {"cell": {"a": 9.73, "c": 3.509}, "sites": [["Ti", "2a", 0, 0, 0], ["Ti", "8h", 0.3064, 0.3761, 0], ["Se", "8h", 0.0607, 0.2702, 0]], "relaxed_in": "r²SCAN", "starting_structure": "a calculated one from the Materials Project"}, "values": {"highest_mode_slope_cm-1_per_GPa": 4.3, "highest_mode_gruneisen_parameter": 0.77, "least_gruneisen_parameter_of_modes_from_50_cm-1": -1.0, "modes": [{"frequency_cm-1": 105, "symmetry": "Ag", "allowed_in": "Raman", "gruneisen_parameter": 1.2, "slope_cm-1_per_GPa": 2.2, "kinetic_energy_and_motion": "Se 64%, Ti 36%"}, {"frequency_cm-1": 111, "symmetry": "Bg", "allowed_in": "Raman", "gruneisen_parameter": -0.4, "slope_cm-1_per_GPa": -0.9, "kinetic_energy_and_motion": "Se 74%, Ti 26%"}, {"frequency_cm-1": 128, "symmetry": "Eg", "allowed_in": "Raman", "gruneisen_parameter": 0.7, "slope_cm-1_per_GPa": 1.7, "kinetic_energy_and_motion": "Se 79%, Ti 21%"}, {"frequency_cm-1": 156, "symmetry": "Eu", "allowed_in": "infrared", "gruneisen_parameter": 0.9, "slope_cm-1_per_GPa": 2.6, "kinetic_energy_and_motion": "Se 75%, Ti 25%"}, {"frequency_cm-1": 158, "symmetry": "Bu", "allowed_in": "neither Raman nor infrared", "gruneisen_parameter": 1.1, "slope_cm-1_per_GPa": 3.1, "kinetic_energy_and_motion": "Se 97%"}, {"frequency_cm-1": 167, "symmetry": "Bg", "allowed_in": "Raman", "gruneisen_parameter": -1.0, "slope_cm-1_per_GPa": -3.2, "kinetic_energy_and_motion": "Ti 88%"}, {"frequency_cm-1": 175, "symmetry": "Ag", "allowed_in": "Raman", "gruneisen_parameter": 0.69, "slope_cm-1_per_GPa": 2.2, "kinetic_energy_and_motion": "Se 92%"}, {"frequency_cm-1": 186, "symmetry": "Au", "allowed_in": "infrared", "gruneisen_parameter": 0.29, "slope_cm-1_per_GPa": 1.0, "kinetic_energy_and_motion": "Ti 78%, Se 22%"}, {"frequency_cm-1": 190, "symmetry": "Bg", "allowed_in": "Raman", "gruneisen_parameter": 1.25, "slope_cm-1_per_GPa": 4.3, "kinetic_energy_and_motion": "Se 93%"}, {"frequency_cm-1": 222, "symmetry": "Eu", "allowed_in": "infrared", "gruneisen_parameter": 0.9, "slope_cm-1_per_GPa": 3.7, "kinetic_energy_and_motion": "Ti 72%, Se 28%"}, {"frequency_cm-1": 241, "symmetry": "Ag", "allowed_in": "Raman", "gruneisen_parameter": 1.28, "slope_cm-1_per_GPa": 5.7, "kinetic_energy_and_motion": "Ti 66%, Se 34%; stretches Ti–Se"}, {"frequency_cm-1": 245, "symmetry": "Eg", "allowed_in": "Raman", "gruneisen_parameter": 0.92, "slope_cm-1_per_GPa": 4.1, "kinetic_energy_and_motion": "Ti 79%, Se 21%; stretches Ti–Se"}, {"frequency_cm-1": 246, "symmetry": "Bu", "allowed_in": "neither Raman nor infrared", "gruneisen_parameter": 0.84, "slope_cm-1_per_GPa": 3.8, "kinetic_energy_and_motion": "Ti 97%"}, {"frequency_cm-1": 263, "symmetry": "Ag", "allowed_in": "Raman", "gruneisen_parameter": 1.5, "slope_cm-1_per_GPa": 7.2, "kinetic_energy_and_motion": "Ti 90%; stretches Ti–Se"}, {"frequency_cm-1": 270, "symmetry": "Bg", "allowed_in": "Raman", "gruneisen_parameter": 0.4, "slope_cm-1_per_GPa": 2.0, "kinetic_energy_and_motion": "Ti 78%, Se 22%; stretches Ti–Se"}, {"frequency_cm-1": 278, "symmetry": "Eu", "allowed_in": "infrared", "gruneisen_parameter": 1.35, "slope_cm-1_per_GPa": 6.9, "kinetic_energy_and_motion": "Ti 71%, Se 29%; stretches Ti–Se"}, {"frequency_cm-1": 283, "symmetry": "Au", "allowed_in": "infrared", "gruneisen_parameter": 0.52, "slope_cm-1_per_GPa": 2.7, "kinetic_energy_and_motion": "Ti 79%, Se 21%; stretches Ti–Se"}, {"frequency_cm-1": 306, "symmetry": "Eu", "allowed_in": "infrared", "gruneisen_parameter": 0.77, "slope_cm-1_per_GPa": 4.3, "kinetic_energy_and_motion": "Ti 89%; stretches Ti–Se"}], "bulk_modulus_GPa": 55, "percent_change_of_axes_for_1_percent_of_volume": {"a": 0.32, "c": 0.37}}, "ground_state": {"method": "r²SCAN", "program": "dft", "energy_above_hull_meV_per_atom": 0, "magnetic_order": "antiferromagnetic", "kind_of_order_is_decided_in_this_method": false}, "notes_on_the_results": {"notes": ["If it's really a metal, free electrons largely hide the infrared lines.", "A separate calculation of its harmonic spectrum, by frozen waves, found no imaginary mode at its own wavevectors.", "The remaining notes are on the crystal's structure and ground state.", "The magnetic order is undecided, since the lowest states are too close to rank with confidence. Only some starts reach its moments, and DFT often gives such a metal moments that the real one lacks, so this one's may not be real.", "In its magnetic order, a distortion strains the crystal by up to 1.4% and shifts atoms by up to 0.05 Å, which is averaged out in the structure that is given."]}, "run_times": {"this_property": ["r²SCAN relaxation in a fixed cell, 13 runs (18 atoms, 320 k-points, spin-polarised): from 2.4 min to 5.0 min (both of those: 4 steps) on 16 vCPUs, summing to 50 min.", "r²SCAN finite-difference Γ-point phonons with their ground state, 3 runs (18 atoms, 320 k-points, spin-polarised): 2.0 to 5.5 h each on 16 vCPUs, summing to 11 h.", "Together these used 193 vCPU-hours."]}}